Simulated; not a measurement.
{"formula": "Y6TeO12", "space_group": "R-3", "property": "band gap", "method": {"name": "HSE06, without phonons or spin–orbit coupling, but for the values that name the coupling", "program": "dft"}, "notes": ["HSE06's band edges were sought on its k-mesh, at points where the ground state's bands lie at or near their edges, and where its own levels pointed to a narrower gap. So a place that symmetry doesn't fix is usually taken from those bands, and is only rough.", "The change that spin–orbit coupling makes to the gap is from HSE06 made self-consistent with it.", "Coordinates of k are in the reciprocal axes of the conventional cell."], "structure": {"cell": {"a": 9.784, "c": 9.334}, "sites": [["Y", "18f", 0.0415, 0.2532, 0.6441], ["Te", "3a", 0, 0, 0], ["O", "18f", 0.0318, 0.2241, 0.4011], ["O", "18f", 0.0408, 0.1849, 0.8888]], "relaxed_in": "r²SCAN", "starting_structure": "a calculated one from the Materials Project"}, "values": {"band_gap_eV": 4.75, "gap_type": "indirect", "valence_top_at": "near k = (0.46, −0.38, 0.26)", "conduction_bottom_at": "Γ", "least_direct_gap_eV": 4.91, "least_direct_gap_at": "Γ", "band_gap_with_spin_orbit_eV": 4.76, "least_direct_gap_with_spin_orbit_eV": 4.9}, "ground_state": {"method": "r²SCAN", "program": "dft", "energy_above_hull_meV_per_atom": 0, "band_gap_eV": 3.69, "band_gap_with_spin_orbit_eV": 3.7, "magnetic_order": "none"}, "notes_on_the_results": {"on_the_method": {"known_error": "In our tests on crystals other than halides to which it gave 4 to 6 eV, HSE06 missed 14 measured band gaps by 0.4 eV on average, nearly always too narrow, and 28 edges of absorption by as much, either way."}}, "run_times": {"this_property": ["HSE06 single point with band energies (19 atoms, 3×3×3 k-mesh, bands at 1 k-point): 21 s on 16 vCPUs (AMD EPYC).", "HSE06+SOC single point with band energies (19 atoms, 3×3×3 k-mesh, bands at 1 k-point): 76 s on 32 vCPUs (AMD EPYC).", "Together these used 46 vCPU-minutes."]}}